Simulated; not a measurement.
{"formula": "Pt3Ge2", "space_group": "Cmcm", "property": "orbital make-up of the electronic states", "method": {"name": "r²SCAN, with Löwdin's projections of the states", "program": "our DFT code", "known_error": "In our tests on 61 crystals, our DFT code and VASP agreed within 0.05 eV on a centre and 1 point on a share nine times in ten, but another choice of orbitals often changes a share by 10 to 60% of itself, and typically moves a centre by 0.1 eV, or by 0.3 for an early metal's d and 0.7 for a metal's p."}, "notes": ["Our DFT code projects the states on free atoms' orbitals, made orthogonal by Löwdin's method, and our own script averages over energy, so counts and shares are approximate.", "A shell's centre is the mean energy of the middle 80% of its filled states, over all its element's atoms, and its marks are the means around their 10% and 90% points. Its count includes its share of the bonds, so a formally empty shell has one too.", "Energies are from the Fermi level, and states are counted down to −12 eV, or −17 for Ge 4s and Ge 4p. A shell may have gaps between its marks, so its centre is a mean and needn't be a level. Weight in a distant band can pull a mark far out, and the centre too.", "Densities of states are of both spins, and are converged to about 5%, except beside narrow peaks and in dips. Those at the Fermi level are averaged over about 0.1 eV, so beside a steep edge they take in its tail.", "The rest of the states lies in shells that aren't named, such as most elements' outer s, or in no orbital, as between the atoms. Most metals' empty p shells aren't projected on, so their neighbours' counts and shares take in part of that weight.", "These states are calculated without spin–orbit coupling, which would split Pt 5d.", "The remaining notes are on the crystal's structure and ground state.", "A measured crystal that otherwise matches it is reported with a distortion to a lower symmetry, which the calculated one lacks."], "values": {"filled_shells": {"Pt 5d": {"electrons_per_atom": 9.0, "centre_eV": -3.82, "lower_mark_eV": -6.3, "upper_mark_eV": -1.7}, "Ge 4s": {"electrons_per_atom": 1.5, "centre_eV": -9.56, "lower_mark_eV": -11.5, "upper_mark_eV": -2.7}, "Ge 4p": {"electrons_per_atom": 2.7, "centre_eV": -4.74, "lower_mark_eV": -7.6, "upper_mark_eV": -1.2}}, "states_at_the_fermi_level_per_eV_per_atom": 0.36, "mean_states_per_eV_per_atom_in_ranges_from_the_fermi_level": {"−1.5 to 0 eV": 0.4, "−0.3 to 0 eV": 0.4, "0 to 0.3 eV": 0.36, "0 to 1.5 eV": 0.33}, "shares_at_the_fermi_level_percent": {"Pt 5d": 50, "Ge 4p": 31, "Ge 4s": 9, "the rest": 10}, "states_at_the_fermi_level_per_eV_per_atom_of_its_element": {"Pt 5d": 0.3, "Ge 4s": 0.084, "Ge 4p": 0.28}}, "structure": {"cell": {"a": 3.478, "b": 12.238, "c": 7.605}, "sites": [["Pt", "4c", 0, 0.4653, 0.25], ["Pt", "8f", 0, 0.34, 0.5585], ["Ge", "4a", 0, 0, 0], ["Ge", "4c", 0, 0.2567, 0.25]], "relaxed_in": "r²SCAN", "starting_structure": "a calculated one from the Materials Project"}, "ground_state": {"method": "r²SCAN", "program": "our DFT code", "energy_above_hull_meV_per_atom": 10, "magnetic_order": "none"}, "notes_on_the_results": {"notes": ["Within 1.5 eV of the Fermi level the density of states, per eV and atom and averaged over about 0.1 eV, is highest (0.51) at the lower end of that range. Within 1.5 eV of the Fermi level it is lowest (0.25) at +0.55 eV."]}, "run_times": {"this_property": ["Our DFT code, r²SCAN single point with density of states (10 atoms, 605 k-points, 3,600-point k-mesh for the density of states): 45 s on 16 vCPUs (AMD EPYC)."]}}